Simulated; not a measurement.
{"formula": "MgMo2O7", "space_group": "P2_1", "property": "large polarons", "method": {"name": "r²SCAN, by Fröhlich's model and Feynman's solution of it, from the band masses, the Born charges and the vibrations at Γ", "program": "dft", "known_error": "In our tests on six simple semiconductors and halides, the electrons' coupling lay within 20% of the value that follows from measurements in five (listed by Devreese, arXiv:cond-mat/0004497) and was half of it in CuCl (whose measured phonon we took from memory), and holes, edges of d or f bands and compounds of Pb, Bi or Po weren't tested."}, "notes": ["Masses are in electron masses, at the polar phonons' energy from each band edge, and α is the Fröhlich coupling. The model leaves out short-range forces, which can trap a carrier whatever its α.", "Here k is in the reciprocal vectors of the cell that is given.", "The remaining notes are on the crystal's structure and ground state.", "In a wide-gap oxide of Ti, V, Nb, Ta, Mo or W, the gap in r²SCAN is typically 0 to 15% below the measured edge of absorption, by our tests."], "caution": "Some of these results are doubtful; see the notes after them.", "values": {"electron_frohlich_coupling": null, "electron_polaron_binding_meV": null, "electron_polaron_mass_m_e": null, "hole_frohlich_coupling": null, "hole_polaron_binding_meV": null, "hole_polaron_mass_m_e": null, "mean_longitudinal_polar_phonon_meV": null}, "structure": {"cell": {"a": 6.824, "b": 6.564, "c": 7.281, "beta": 102.82}, "sites": [["Mg", "2a", 0.03, 0, 0.1012], ["Mo", "2a", 0.0915, 0.4927, 0.3444], ["Mo", "2a", 0.4431, 0.4013, 0.7664], ["O", "2a", 0.0199, 0.3087, 0.1625], ["O", "2a", 0.0788, 0.7163, 0.2144], ["O", "2a", 0.0777, 1.0094, 0.5148], ["O", "2a", 0.2562, 0.4794, 0.8806], ["O", "2a", 0.3286, 0.0278, 0.1458], ["O", "2a", 0.342, 0.454, 0.5043], ["O", "2a", 0.4769, 0.1467, 0.7914]], "relaxed_in": "r²SCAN", "starting_structure": "a calculated one from the Alexandria database"}, "ground_state": {"method": "r²SCAN", "program": "dft", "energy_above_hull_meV_per_atom": 100, "magnetic_order": "none"}, "notes_on_the_results": {"notes": ["A vibration at Γ is imaginary, at 28i cm⁻¹, so the crystal would distort. That vibration's kinetic energy is 46% O, 43% Mo and 11% Mg.", "ε∞ is 2.98. What follows is for the undistorted crystal, and leaves out any vibration that stays imaginary with the long wave's own field. By the others, 1/ε∞ − 1/ε₀, as a mean over directions, is 0.186. The longitudinal polar modes that screen most lie between 24 and 124 meV. One mean stands for them only roughly. Of all this, only ε∞ counts as a value.", "Electrons, at the zone-boundary point k = (0.5, 0, 0): the conductivity mass is 6.0, and α uses ⟨√m⟩² = 7.1. Summed over the polar modes, α is 8.07, and with a mean phonon of 54 meV the length √(ħ/2mω) is 3.2 Å. The polaron is bound by 530 meV, and its mass is 1100. With the band's anisotropy, the coupling is taken to add to the polaron's mass as α = 10.98 would in a round band. By direction and band, the masses run from about 2.8 to 19 or more, so one mass stands for them only roughly. The polaron's binding and mass are unsure, since so strongly coupled a carrier may well trap itself and hop, which a large polaron's model doesn't describe. None of these numbers for the electrons counts as a value, since the crystal would distort.", "Holes, at the zone-boundary point k = (0, 0.5, 0): the conductivity mass is 19, and α uses ⟨√m⟩² = 22, over 2 bands. Summed over the polar modes, α is 15.00, and with a mean phonon of 53 meV the length √(ħ/2mω) is 1.8 Å. The polaron is bound by 1420 meV, and its mass is 18000. The bands' mixing, which is left out, would make the polaron heavier. By direction and band, the masses run from about 10 to 66 or more, so one mass stands for them only roughly. The polaron's binding and mass are unsure, since so strongly coupled a carrier may well trap itself and hop, which a large polaron's model doesn't describe. None of these numbers for the holes counts as a value, since the crystal would distort, and since in r²SCAN another valley at a point near k = (0.23, 0.39, 0.35), or a flat stretch of the band, lies within 0.05 eV of their edge, and the model leaves that out.", "The remaining notes are on the crystal's structure and ground state.", "The crystal's relaxation moved far from the starting structure.", "Another structure of this formula, a measured one (COD 2106441) in space group P2_1/c, lies 94 meV per atom below the crystal."]}, "run_times": {"this_property": ["r²SCAN DFPT Γ-point phonons, permittivity and Born charges with their ground state (20 atoms, 30 k-points, further k-points of its own for the field's response): 55 s on 16 vCPUs (AMD EPYC).", "r²SCAN single point with band energies, 4 runs (20 atoms, 30 k-points): from 6 s (bands at 25 k-points) to 26 s (bands at 105 k-points) on 16 vCPUs (AMD EPYC), summing to 65 s.", "r²SCAN single point with band energies (20 atoms, 30 k-points, bands at 5 k-points): 11 s on 4 vCPUs (AMD EPYC).", "Together these used 33 vCPU-minutes."]}}